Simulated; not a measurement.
{"formula": "Ce4AmN5", "space_group": "I4/mmm", "property": "electric field gradients and quadrupole couplings", "method": {"name": "r²SCAN", "program": "dft", "known_error": "In our tests on 74 crystals, none a known magnet or with a U, 83 quadrupole couplings lay typically 10% from the measured ones, but small ones can be far off, and in four salts with nearly degenerate d orbitals Fe's Mössbauer splittings were mostly 1.6 to 3 times too large."}, "notes": ["The gradients are for atoms at rest. Vzz is the tensor's principal value of largest size. A coupling is the size of eQVzz/h, for the isotope's tabulated quadrupole moment Q (Stone, IAEA, INDC(NDS)-0833, 2021). A site's number counts its element's sites in the structure's order.", "Spin–orbit coupling is left out, which can move the gradients at and beside Ce and Am. In our tests it moved some heavy elements' by next to nothing, and Bi's in Bi₂Se₃ by over half.", "The gradients are those of the magnetic state, whose order, uneven filling of the orbitals or slight distortion can give a site a gradient or an asymmetry that the structure's symmetry forbids. Where it makes a site's atoms differ, the largest is given. An NQR line leaves out the hyperfine field of that order, which would split it.", "The remaining notes are on the crystal's structure and ground state.", "Nearly all the compounds of Am from which the hull is built are copies of like elements' compounds, so a missing competing phase is likelier than usual.", "r²SCAN leaves the 4f electron of trivalent Ce at the Fermi level, which can make an insulator a metal. A partly filled 4f shell has several states in r²SCAN, and a calculation can end in one that is up to 0.1 eV per atom above the lowest.", "A partly filled 5f shell has several states in r²SCAN, and a calculation can end in one that is up to 0.1 eV per atom above the lowest, with another gap and another ranking of the magnetic orders. In our tests, r²SCAN's volumes for metals with moments on americium ran from 4 to 15% too large. In our tests against measurement, r²SCAN bound trivalent americium too weakly, by about 0.8 eV for each Am atom, and tetravalent by 0.4. So it can make americium divalent where it really isn't.", "The ground state's moments on americium are the spins alone, without the orbital moments that spin–orbit coupling brings. In trivalent americium, the usual kind, the orbital moment cancels the spin, so americium may really have no moment.", "DFT can miss strong correlation in the 5f bands of americium, so the real states at the Fermi level may be quite different.", "r²SCAN can give a metal moments that are too large, or that the real one lacks, and can choose the wrong order."], "caution": "The crystal's structure or ground state is in some doubt; see the notes after the results.", "structure": {"cell": {"a": 3.581, "c": 25.331}, "sites": [["Ce", "4e", 0, 0, 0.1995], ["Ce", "4e", 0, 0, 0.4015], ["Am", "2a", 0, 0, 0], ["N", "2b", 0, 0, 0.5], ["N", "4e", 0, 0, 0.1011], ["N", "4e", 0, 0, 0.3008]], "relaxed_in": "r²SCAN", "starting_structure": "a guess, made by putting other elements into another crystal's structure, with its cell estimated from like compounds, by learned potentials and a fit to DFT's volumes"}, "values": {"sites": {"Ce1": {"Vzz_1e21_V_per_m2": null}, "Ce2": {"Vzz_1e21_V_per_m2": null}, "Am": {"Vzz_1e21_V_per_m2": null}, "N1": {"Vzz_1e21_V_per_m2": -0.97, "asymmetry": 0.0, "Vzz_axis": "along c (towards a neighbouring Ce)", "isotope": "14N", "quadrupole_coupling_size_MHz": 0.479, "highest_NQR_line_MHz": 0.359}, "N2": {"Vzz_1e21_V_per_m2": 0.05, "asymmetry": 0.0, "Vzz_axis": "along c (along its bonds to Am and Ce)", "isotope": "14N", "quadrupole_coupling_size_MHz": 0.026, "highest_NQR_line_MHz": 0.02}, "N3": {"Vzz_1e21_V_per_m2": 0.26, "asymmetry": 0.0, "Vzz_axis": "along c (towards a neighbouring Ce)", "isotope": "14N", "quadrupole_coupling_size_MHz": 0.13, "highest_NQR_line_MHz": 0.097}}}, "ground_state": {"method": "r²SCAN", "program": "dft", "energy_above_hull_meV_per_atom": 2, "magnetic_order": "ferromagnetic", "kind_of_order_is_decided_in_this_method": false}, "notes_on_the_results": {"notes": ["In 10²¹ V/m², Vzz comes out as −0.27 (asymmetry 0.00) at Ce1, −2.25 (asymmetry 0.00) at Ce2 and +2.51 (asymmetry 0.00) at Am. That isn't given as a value, since the f shell may be partly filled, and this calculation can't be relied on for which of its orbitals are filled.", "By Löwdin's projections, N1's p orbital along the axis of Vzz holds 1.35 electrons, and the two across it 1.34 each on average; N2's p orbital along the axis of Vzz holds 1.36 electrons, and the two across it 1.35 each on average; N3's p orbital along the axis of Vzz holds 1.36 electrons, and the two across it 1.36 each on average. These counts move charge from anions to cations, so they compare only between sites with like neighbours, and to about 0.03 electron. In our tests an imbalance of under 0.2 electron followed the gradient poorly.", "The remaining notes are on the crystal's structure and ground state.", "The magnetic order is undecided, since the lowest states are too close to rank with confidence."]}, "run_times": {"this_property": ["r²SCAN single point with electric field gradients, 2 runs (10 atoms, spin-polarised): 2.2 min (1,323 k-points) and 3.2 min (2,592 k-points) on 16 vCPUs (Intel Xeon).", "r²SCAN single point (10 atoms, 1,600 k-points, spin-polarised): 56 s on 16 vCPUs (Intel Xeon).", "Together these used 1.7 vCPU-hours."]}}